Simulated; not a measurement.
{"subject": "Diffusion of one Co adatom at a close-packed step of Nb(110)", "series": ["Adatoms at a close-packed step of Nb(110), in which the adatom changes", "Co adatoms at a close-packed step of metals' bcc (110) faces, in which the substrate's metal changes"], "substrate": "The cell has Nb₈₀ and one adatom, in 11.33 × 12.24 Å at 90°, and is 25.0 Å high. It was cut from the bcc crystal (a = 3.271 Å in PBEsol), with close-packed rows along x, and its lowest 40 atoms are held. The slab is the vicinal (5 4 1) face, whose straight steps have no kinks and lie only four or five rows apart. The clean slab was relaxed in each semilocal method, also from one random shake, which found nothing lower by over 0.02 eV. No other reconstruction was tried, whatever the real face does.", "method": {"PBEsol": "Plane-wave PAW in the DFT code, with a cutoff of 420 eV (the middle of a smooth one), 3 × 3 k-points centred on Γ, Gaussian smearing of 0.15 eV extrapolated to zero, and a dipole correction. Spin is collinear, with a free moment. Each site and saddle is converged to 0.03 eV/Å on DFT's own forces, and each saddle's DFT curvature along its path is negative or nearly zero, unless a doubt says otherwise. Forces had an SCF tolerance of 1e-6 eV an atom, which is looser than the default. Each energy had the default, and the program's search for lower electronic states. In a magnetic slab that search keeps the order of the slab's moments.", "r²SCAN+rVV10": "Converged in the same way at its own lattice constant (+0.7%), with a cutoff of 510 eV. Its points began at PBEsol's, and it had no search of its own for other sites or paths.", "RPBE": "Converged in the same way at its own lattice constant (+1.8%), with a cutoff of 420 eV. Its points began at PBEsol's, and it had no search of its own for other sites or paths.", "search": "The learned potential PET-OMat-S v1.0.0 and then PET-OMAD-S v1.0.0, corrected to this case's 38 PBEsol points, proposed the structures. From 26 unlike places it found 4 sites and traced 5 paths between sites, and 2 exchanges with one surface atom, of which DFT followed the lowest if it came within about 0.6 eV of the hops. Every energy here is DFT's, but which sites a saddle joins, and the stability of each point in other directions, rest on that corrected potential.", "left_out": "The energies have no zero-point or thermal part, and no spin–orbit coupling. The cell is neutral, and the surface has no defects but those named."}, "known_errors": ["Against 5 measured barriers along steps, r²SCAN+rVV10's median error is 35% (0.27 eV), and against 10 measured Ehrlich–Schwoebel barriers it is 0.15 eV (120% of their mean size), with 0.68 eV the worst. PBEsol's are 39% and 136%, and RPBE's 30% and 98%. Always guessing the median measured value would err by 18% and 0.05 eV (44%), so both miss our marks. It was noticed afterwards that one measured descent probably counts from a trap at the step's brink. Counted so, r²SCAN+rVV10's median error falls to 0.10 eV (85%), which still misses. Real steps have kinks, at which descent can be easier. On flat faces, mostly of metals, r²SCAN+rVV10's barriers have a median error of 26% against 87 measurements, which misses our mark of 20%.", "Against 26 measured adsorption energies of metal atoms, nearly all on metals, r²SCAN+rVV10's median error is 26% (0.53 eV; always guessing the measured median gives 15%), and it binds too strongly in 21. That misses our mark of 10%.", "A harder search from other starts, begun on another potential, was made for 7 random cases of this sort (1 slower one had not ended, and may do worse). It changed none of 27 barriers by over 0.03 eV, and 1 more had a value in only one of the searches. Rearranged structures are only met by chance, and it met one over 0.1 eV below the usual search's lowest in none of those cases.", "In 4 random cases at steps, one more layer with a finer k-mesh and more vacuum changed barriers by a mean of 0.02 eV (4% of their mean size) and at most 0.05 eV, and adsorption energies by a mean of 0.01 eV (1% or less of their mean size) and at most 0.01 eV. It changed one case's Ehrlich–Schwoebel barriers by more, from +0.09 to -0.06 eV by a hop, and from -0.07 to -0.16 by exchange. Wider terraces weren't tried. "], "meanings": "An adsorption energy is from the clean slab and the free atom, and is negative where the atom binds. The terrace's hop runs along the step, between the first and second rows behind the edge's own. A barrier for descending counts from the lowest site at the brink, or from the terrace's if the brink has none. An Ehrlich–Schwoebel barrier is the descent's saddle less that of the terrace's hop. In an exchange the adatom takes the place of an atom of the edge, and pushes it out to the step's foot. Exchange on the terrace and along the foot isn't covered, though on some (100) faces it is the terrace's easier move.", "doubts": ["Some of these results are doubtful; see the notes after them."], "energies_eV": {"barrier for hopping on the terrace": {"PBEsol": 0.413, "r²SCAN+rVV10": 0.328, "RPBE": 0.357}, "barrier for hopping along the step's foot": {"PBEsol": 0.429, "r²SCAN+rVV10": 0.366, "RPBE": 0.392}, "barrier for descending by a hop": {"PBEsol": 1.258, "r²SCAN+rVV10": 1.026, "RPBE": 1.064}, "Ehrlich–Schwoebel barrier, by a hop": {"PBEsol": 0.864, "r²SCAN+rVV10": 0.8, "RPBE": 0.737}, "barrier for descending by exchange": {"PBEsol": 0.308, "r²SCAN+rVV10": 0.396, "RPBE": 0.44}, "Ehrlich–Schwoebel barrier, by exchange": {"PBEsol": -0.085, "r²SCAN+rVV10": 0.17, "RPBE": 0.113}, "energy at the step's foot, from the terrace": {"PBEsol": -0.685, "r²SCAN+rVV10": -0.616, "RPBE": -0.528}, "adsorption energy at the step's foot": {"PBEsol": -5.707, "r²SCAN+rVV10": -4.696, "RPBE": -4.356}}, "agreement_between_methods": ["The barrier for hopping along the step's foot spans 0.063 eV among these 3 methods, or 16% of their mean size.", "They disagree on the sign of the Ehrlich–Schwoebel barrier, by exchange.", "The adsorption energy at the step's foot spans 1.351 eV among these 3 methods, or 27% of their mean size.", "Of descent by a hop and descent by exchange, descent by exchange is lower in PBEsol, r²SCAN+rVV10 and RPBE."], "rates_per_second": {"about": "At 25, 100, 250 and 400 °C, for crossing one copy of that saddle from the site that its barrier counts from, by transition-state theory with no tunnelling or recrossing. Every method takes PBEsol's prefactors, which treat the adatom alone, on a held slab, as a quantum harmonic oscillator. The prefactors haven't been checked against measurements, and an error of 0.1 eV in a barrier changes a rate 49-fold at 25 °C and 5.6-fold at 400 °C.", "hopping on the terrace": {"prefactor": "2.1e12, 2.1e12, 2.1e12, 2.1e12 (from vibrations of 1.8, 4.2 and 7.1 THz at the site, and 4.2 and 6.4 THz across the saddle)", "PBEsol": "2.2e5, 5.5e6, 2.2e8, 1.7e9", "r²SCAN+rVV10": "5.9e6, 7.7e7, 1.4e9, 7.2e9", "RPBE": "1.9e6, 3.1e7, 7.5e8, 4.4e9", "fastest_over_slowest": "27, 14, 6.6, 4.3"}, "hopping along the step's foot": {"prefactor": "2.5e12, 2.5e12, 2.5e12, 2.5e12 (from vibrations of 2.6, 3.1 and 6.6 THz at the site, and 3.1 and 6.9 THz across the saddle)", "PBEsol": "1.4e5, 4.0e6, 1.8e8, 1.5e9", "r²SCAN+rVV10": "1.6e6, 2.8e7, 7.4e8, 4.5e9", "RPBE": "5.9e5, 1.3e7, 4.2e8, 2.9e9", "fastest_over_slowest": "12, 7.1, 4, 3"}, "descending by a hop": {"prefactor": "2.4e12, 2.4e12, 2.3e12, 2.3e12 (from vibrations of 1.7, 4.3 and 7.1 THz at the site, and 3.9 and 5.8 THz across the saddle)", "PBEsol": "1.3e-9, 2.4e-5, 1.8e0, 8.9e2", "r²SCAN+rVV10": "1.1e-5, 3.3e-2, 3.0e2, 4.8e4", "RPBE": "2.5e-6, 1.0e-2, 1.3e2, 2.5e4", "fastest_over_slowest": "8.3e3, 1.4e3, 1.7e2, 55"}, "descending by exchange": {"prefactor": "2.1e12, 2.1e12, 2.1e12, 2.1e12 (assumed to be that for hopping on the terrace, so these rates may be tenfold off or more)", "PBEsol": "1.3e7, 1.4e8, 2.2e9, 1.0e10", "r²SCAN+rVV10": "4.2e5, 9.3e6, 3.1e8, 2.2e9", "RPBE": "7.6e4, 2.4e6, 1.2e8, 1.0e9", "fastest_over_slowest": "1.7e2, 61, 19, 9.7"}}, "sites_and_saddles_in_PBEsol": {"terrace site": {"nearest_neighbours_A": "1 Nb at 2.33, 1 Nb at 2.34, 1 Nb at 2.71", "distance_beyond_the_edge's_row_A": -3.9, "height_over_the_edge's_row_A": 1.75, "most_displaced_atom_of_the_slab": "Nb, by 0.16 Å", "adatom's_Bader_charge_e": -0.62, "adatom's_Hirshfeld_moment_muB": 0.0, "change_in_the_work_function_eV": -0.1, "atoms_around_the_adatom_A": "Co 0.00 0.00 0.00; Nb 1.03 0.95 -1.87; Nb -0.87 -1.67 -1.38; Nb -1.79 0.96 -1.79; Nb 1.91 -1.64 -1.33; Nb 0.07 -0.77 -3.84"}, "saddle on the terrace": {"energy_over_the_terrace_site_eV": 0.413, "nearest_neighbours_A": "2 Nb at 2.29", "distance_beyond_the_edge's_row_A": -3.83, "height_over_the_edge's_row_A": 1.79, "most_displaced_atom_of_the_slab": "Nb, by 0.25 Å", "adatom's_Bader_charge_e": -0.58, "adatom's_Hirshfeld_moment_muB": 0.55, "cell's_moment_muB": 0.5, "change_in_the_work_function_eV": -0.09, "adatom's_rough_share_of_the_motion_along_the_path": 0.95, "atoms_around_the_adatom_A": "Co 0.00 0.00 0.00; Nb 0.52 -1.69 -1.45; Nb -0.50 1.09 -1.95; Nb -2.26 -1.54 -1.35; Nb 2.28 0.96 -1.80; Nb -3.30 1.04 -1.90; Nb 3.32 -1.64 -1.40; Nb 1.41 -0.70 -3.86; Nb -1.42 -0.71 -3.86"}, "site at the brink": {"energy_over_the_terrace_site_eV": 0.019, "nearest_neighbours_A": "1 Nb at 2.29, 1 Nb at 2.35", "distance_beyond_the_edge's_row_A": -1.13, "height_over_the_edge's_row_A": 1.68, "most_displaced_atom_of_the_slab": "Nb, by 0.14 Å", "adatom's_Bader_charge_e": -0.62, "adatom's_Hirshfeld_moment_muB": 0.0, "change_in_the_work_function_eV": -0.05, "atoms_around_the_adatom_A": "Co 0.00 0.00 0.00; Nb -0.86 -1.56 -1.43; Nb 0.96 1.07 -1.86; Nb 1.93 -1.42 -1.35; Nb -1.85 1.05 -1.77; Nb 0.05 -0.71 -3.81"}, "saddle of the descent by a hop": {"energy_over_the_terrace_site_eV": 1.277, "nearest_neighbours_A": "1 Nb at 2.28, 1 Nb at 2.29", "distance_beyond_the_edge's_row_A": 0.81, "height_over_the_edge's_row_A": 1.52, "most_displaced_atom_of_the_slab": "Nb, by 0.12 Å", "adatom's_Bader_charge_e": -0.44, "adatom's_Hirshfeld_moment_muB": 1.06, "cell's_moment_muB": 1.11, "change_in_the_work_function_eV": -0.02, "adatom's_rough_share_of_the_motion_along_the_path": 0.9, "atoms_around_the_adatom_A": "Co 0.00 0.00 0.00; Nb 1.47 0.52 -1.66; Nb -1.50 0.49 -1.66; Nb 0.44 3.02 -1.98; Nb 0.45 -1.41 -3.33; Nb -0.46 1.25 -3.96"}, "saddle of the descent by exchange": {"energy_over_the_terrace_site_eV": 0.328, "nearest_neighbours_A": "1 Nb at 2.18, 1 Nb at 2.39, 1 Nb at 2.47", "distance_beyond_the_edge's_row_A": -0.88, "height_over_the_edge's_row_A": 0.68, "most_displaced_atom_of_the_slab": "Nb, by 1.15 Å, with its neighbours 1 Co at 2.18, 1 Nb at 2.46, 1 Nb at 2.75 Å", "adatom's_Bader_charge_e": -0.81, "adatom's_Hirshfeld_moment_muB": 0.0, "change_in_the_work_function_eV": 0.04, "adatom's_rough_share_of_the_motion_along_the_path": 0.64, "atoms_around_the_adatom_A": "Co 0.00 0.00 0.00; Nb -0.22 -2.13 -0.40; Nb -1.39 1.70 -0.95; Nb 1.63 1.64 -0.88; Nb 0.57 -0.27 -2.66; Nb 2.56 -1.01 -0.46; Nb -3.12 -0.90 -0.52; Nb -2.25 -0.23 -2.82; Nb 1.64 -2.94 -2.26; Nb -1.38 -2.97 -2.40; Nb -0.35 2.43 -3.32"}, "site at the step's foot": {"energy_over_the_terrace_site_eV": -0.685, "nearest_neighbours_A": "1 Nb at 2.29, 1 Nb at 2.57, 1 Nb at 2.58, 1 Nb at 2.66", "distance_beyond_the_edge's_row_A": 2.47, "height_over_the_edge's_row_A": -0.38, "most_displaced_atom_of_the_slab": "Nb, by 0.12 Å", "adatom's_Bader_charge_e": -0.72, "adatom's_Hirshfeld_moment_muB": 0.0, "change_in_the_work_function_eV": 0.04, "atoms_around_the_adatom_A": "Co 0.00 0.00 0.00; Nb 1.04 0.62 -1.94; Nb -0.81 2.43 -0.03; Nb -0.80 -2.04 -1.36; Nb -1.85 0.60 -1.81; Nb 1.92 2.38 -0.08; Nb 1.99 -2.01 -1.34; Nb 0.09 -1.14 -3.88; Nb 0.06 3.24 -2.45"}, "saddle along the step's foot": {"energy_over_the_terrace_site_eV": -0.255, "nearest_neighbours_A": "1 Nb at 2.22, 1 Nb at 2.53, 1 Nb at 2.57", "distance_beyond_the_edge's_row_A": 2.53, "height_over_the_edge's_row_A": -0.37, "most_displaced_atom_of_the_slab": "Nb, by 0.23 Å", "adatom's_Bader_charge_e": -0.69, "adatom's_Hirshfeld_moment_muB": 0.0, "change_in_the_work_function_eV": 0.06, "adatom's_rough_share_of_the_motion_along_the_path": 0.92, "atoms_around_the_adatom_A": "Co 0.00 0.00 0.00; Nb -0.37 0.72 -2.06; Nb 0.70 -2.00 -1.39; Nb 0.58 2.50 -0.07; Nb 2.47 0.65 -1.77; Nb -2.06 -1.95 -1.34; Nb -2.16 2.52 -0.10; Nb -3.17 0.66 -1.86"}}, "clean_surface": {"work_function_eV": {"PBEsol": 4.31, "r²SCAN+rVV10": 4.35, "RPBE": 4.05}, "largest_Hirshfeld_moment_of_an_atom_muB": {"PBEsol": 0.0, "r²SCAN+rVV10": 0.54, "RPBE": 0.13}}, "free_atom": {"moment_muB": {"PBEsol": 3.0, "r²SCAN+rVV10": 3.0, "RPBE": 3.0}}, "notes_on_the_results": {"doubts": ["The methods give the adatom unlike spins at its lowest site, with 0.0 μB in PBEsol, 1.8 μB in r²SCAN+rVV10 and 0.9 μB in RPBE.", "The clean slab is magnetic in r²SCAN+rVV10 (up to 0.54 μB on an atom) and RPBE (up to 0.13 μB on an atom), but not in PBEsol. That magnetism may be an error of the functional, which its values then carry."]}, "run_times": ["r²SCAN+rVV10 relaxation of a bulk metal in the DFT code (1 atoms): 10 s on 8 vCPUs (AMD EPYC).", "r²SCAN+rVV10 relaxation of a clean slab (80 atoms): 3,319 s on 16 vCPUs (AMD EPYC).", "PBEsol relaxation of a bulk metal in the DFT code (1 atoms): 8 s on 8 vCPUs (AMD EPYC).", "PBEsol relaxation of a clean slab, 2 runs (80 atoms): 284 to 636 s each on 16 vCPUs (AMD EPYC).", "search for sites and paths on the learned potential PET-OMat-S v1.0.0 (81 atoms): 217 s on 8 vCPUs (AMD EPYC).", "PBEsol single points that steer the search in the DFT code, 7 runs (81 atoms): 14 to 25 s each on one H100.", "search for sites and paths on the learned potential PET-OMAD-S v1.0.0, corrected to the DFT points so far, 5 runs (81 atoms): 131 to 627 s each on 8 vCPUs (AMD EPYC, Intel Xeon).", "PBEsol points that settle a minimum, and its search for lower states, in the DFT code, 3 runs (81 atoms): 59 to 68 s each on one H100.", "PBEsol points that settle a saddle, and its search for lower states, in the DFT code, 5 runs (81 atoms): 47 to 75 s each on one H100.", "PBEsol single point of a clean slab, with the search for lower states, in the DFT code (80 atoms): 527 s on 16 vCPUs (AMD EPYC).", "PBEsol states of a free atom in the DFT code (1 atoms): 26 s on 8 vCPUs (AMD EPYC).", "PBEsol single points for the adatom's vibrations in the DFT code, 6 runs (81 atoms): 23 to 58 s each on one H100.", "r²SCAN+rVV10 single point of a clean slab, with the search for lower states, in the DFT code (80 atoms): 101 s on one H100.", "r²SCAN+rVV10 states of a free atom in the DFT code (1 atoms): 152 s on 8 vCPUs (AMD EPYC).", "r²SCAN+rVV10 points that settle a minimum, and its search for lower states, in the DFT code, 3 runs (81 atoms): 154 to 181 s each on one H100.", "r²SCAN+rVV10 points that settle a saddle, and its search for lower states, in the DFT code, 5 runs (81 atoms): 84 to 313 s each on one H100.", "RPBE relaxation of a bulk metal in the DFT code (1 atoms): 8 s on 8 vCPUs (AMD EPYC).", "RPBE relaxation of a clean slab, 2 runs (80 atoms): 337 to 969 s each on 16 vCPUs (AMD EPYC).", "RPBE single point of a clean slab, with the search for lower states, in the DFT code (80 atoms): 1,396 s on 16 vCPUs (AMD EPYC).", "RPBE states of a free atom in the DFT code (1 atoms): 30 s on 8 vCPUs (AMD EPYC).", "RPBE points that settle a minimum, and its search for lower states, in the DFT code, 3 runs (81 atoms): 70 to 100 s each on one H100.", "RPBE points that settle a saddle, and its search for lower states, in the DFT code, 5 runs (81 atoms): 61 to 123 s each on one H100."]}